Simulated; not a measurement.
{"step": "SiH2I2* → SiHI2* + H*", "covered_by": "Br*, 10 in the cell, or 6.5 a nm²", "face": "NbSi₂(10-12)", "about": "Part of a network of reactions for the thermal atomic layer deposition of NbSi2 on itself. The slab was cut from the crystal at rev-vdW-DF2's lattice (a = 4.810, c = 6.607 Å), and is 7.6 Å thick, with its lowest 52% of atoms held and Si outermost. In rev-vdW-DF2 it had the lowest surface energy, by only 1 to 3%, of 24 endings of 6 low-index faces that aren't polar, each in its smallest cell, at chemical potentials midway between those of the film's equilibria with its two neighbouring solids. In rev-vdW-DF2's tests of this slab with Cl, CO and an adatom, a finer k-mesh than the energies' moved an energy of adsorption by up to 0.006 eV (0.5%), a wider cell (where the site was the same) by 0.01 eV (1.0%), and more held layers by 0.03 eV (2.5%), where the percentages are of those energies' mean size.", "method": "Plane-wave PAW DFT in our DFT code. rev-vdW-DF2 made the structures and vibrations, from starts that learned potentials proposed, and r²SCAN+rVV10, optB88-vdW and RPBE are single points on those structures. optB88-vdW is close kin to rev-vdW-DF2, so their agreement shows little. RPBE has no dispersion, so it binds large fragments too weakly, to the slab and to each other. A star marks what is adsorbed. Energies are electronic, with no zero-point energy unless they say so. PET-MAD ran with D3 dispersion. The slab is Nb27Si60, with its lowest 45 atoms held, in a cell of 1.53 nm² by 25 Å, with a dipole correction. Its k-mesh is 2×2 shifted for structures and 3×3 shifted for energies, which are extrapolated from a Gaussian smearing of 0.2 eV. Each energy had a search for lower electronic states. rev-vdW-DF2's also tested for a magnet, and the other methods have spin only where it found one. In a bond or a structure the slab's atoms are marked (s) and the layer's (l), and z is from the slab's highest atom under the layer alone. Atoms count as bonded within 1.22 times the sum of their covalent radii plus 0.1 Å, and hollows of different stacking aren't told apart. Wavenumbers are with the slab held still, so by the reduced mass the stretch of a bond to one of its atoms is too low, by up to about half where that atom is much the lighter. The layer is held still too, so the stretch of a heavy atom's bond to one of its light atoms can be several times too low. The layer's copies are spectators, and whatever the equation names is added to them. Every structure has that same count, which stay whole on the slab but are arranged anew, and its energy is taken against the layer alone, as its own search arranged it, which needn't be the lowest way. What is added can squeeze the spectators into the rest of a small cell, which can cost more than on a wide face at this coverage. Only a metal atom that is added, bare or in a complex, may bond to spectators, and not if one of its ligands is their like. Any other bond to one counts as another species, and so as another step. Whether such a layer would form, or last at a process's temperature, isn't tested here. Each reactant and product is at its lowest found, in a cell of its own with the whole layer. But SiH2I2* was sought by landing the free molecule, so a lower form may lie behind a barrier. A path may pass through such a form, and the values still count from the given one.", "the_layer_alone_in_rev-vdW-DF2": {"copies_by_their_bonds": {"Br to 1 Nb and 1 Si": 6, "Br to 1 Si": 3, "Br to 1 Nb and 2 Si": 1}, "it_rebuilds_the_face": "It moves atoms of the slab by up to about 1.2 Å."}, "search": "The learned potential PET-MAD began 18 scans and 40 guesses with the bonds half made, tried tops in 64 further arrangements of the spectators, and refined the lowest. DFT tried 3 of its lowest paths, and a lower one may exist. Moves between sites, of the spectators too, are taken to be faster than the step.", "known_errors": ["Against 15 barriers of small molecules on Ru, Rh, Ir and NiAl, derived from measurements (three are those of functionals that match molecular beams, one of them RPBE), the mean absolute error was 0.41 eV (46% of the mean size) in rev-vdW-DF2, 0.50 (55%) in r²SCAN+rVV10, 0.35 (39%) in optB88-vdW and 0.16 (18%) in RPBE. On average rev-vdW-DF2 put the 7 from the gas 0.56 eV (77%) too low, the 5 splittings on the surface 0.29 eV (31%) too low and the 3 recombinations 0.28 eV (22%) too high. In rev-vdW-DF2, 29 differences between them of over 0.2 eV (0.87 on average) were 58% off, and 86% had the right sign. So rev-vdW-DF2 missed our pass mark (0.2 eV and 25%, with differences under 50% off and 85% right in sign). RPBE met it. Trends between faces are barely tested. No measured case had a halogen, a precursor or a large ligand, or was on Mo or a silicide.", "That check is of clean faces. Among spectators only two values were checked, water's binding among O on Ru and CO's barrier to burning among O on Rh (with 0.44 of a layer, against the measured 0.5), and the mean absolute error was 0.18 eV (20% of the mean size) in rev-vdW-DF2, 0.33 (37%) in r²SCAN+rVV10, 0.18 (21%) in optB88-vdW and 0.27 (30%) in RPBE. These are too few for a pass.", "A lower arrangement may exist. A fragment that is no step's reactant has seldom had such a start.", "Of 161 random states and tops on covered faces, a search twice as long from another seed found one lower by over 0.1 eV for 29 (18%), by 1.12 eV at most, and only a higher one for 25. It found one for 1 of the 2 that had none.", "In 14 random cases with no spin in the narrower cells, VASP's r²SCAN+rVV10 gave the saddles' heights over their two ends within 0.008 eV of this program's on average (1.0% of their mean size), and 0.04 eV at worst."], "outcome": "On the lowest proposed path DFT found no saddle, and its start relaxed straight to the products. The top is no stationary point: DFT relaxed it with its reacting coordinates held where PET-MAD's path was highest, and with springs on any other bond within the adsorbate that was about to part.", "top_above_the_reactants_eV": {"covered": {"rev-vdW-DF2": 1.17, "r²SCAN+rVV10": 1.42, "optB88-vdW": 1.37, "RPBE": 2.21, "range": "1.04 eV, 67% of their mean size (0.25 eV without RPBE)"}}, "top_above_the_free_molecule_eV": {"covered": {"rev-vdW-DF2": 0.71, "r²SCAN+rVV10": 0.93, "optB88-vdW": 0.76, "RPBE": 2.5, "range": "1.79 eV, 146% of their mean size (0.22 eV without RPBE)", "signs": "agree"}}, "top_above_the_products_eV": {"covered": {"rev-vdW-DF2": 0.97, "r²SCAN+rVV10": 1.2, "optB88-vdW": 1.04, "RPBE": 1.1, "range": "0.23 eV, 21% of their mean size (0.23 eV without RPBE)"}}, "reaction_energy_eV": {"covered": {"rev-vdW-DF2": 0.2, "r²SCAN+rVV10": 0.22, "optB88-vdW": 0.32, "RPBE": 1.11, "range": "0.91 eV, 197% of their mean size (0.12 eV without RPBE)", "signs": "agree"}, "clean": {"rev-vdW-DF2": -0.19, "r²SCAN+rVV10": -0.16, "optB88-vdW": -0.18, "RPBE": -0.23}}, "entrance": "PET-MAD pressed the molecule through the layer onto the slab and lifted it off in several ways, and DFT relaxed only the highest point of the lowest one or two, with the height of its centre held and springs that keep its bonds from stretching far, which can raise it. A point whose layer then moved by over 0.8 Å is passed over, so the easiest way in may be lower. It lay 4.0 Å from the slab, and at 0.78 eV against the free molecule in rev-vdW-DF2. It was still 1.1 Å above the layer there, so that energy probably comes from bending the molecule or rearranging the layer, which weren't told apart. It may be a real cost of getting ready to bind, or may be the search's. The layer moved by up to 0.4 Å in that relaxation, so a point further in may lie higher.", "rates": {"about": "By transition-state theory, at kT/h over the highest in free energy of the top and the two sides, with no tunnelling, diffusion or count of equivalent paths. Where two fragments meet, a constant is per site, and is to be multiplied by both coverages. The adsorbate's atoms vibrate harmonically on a rigid slab, with imaginary modes and those under 50 cm⁻¹ raised to that, which understates the entropy of what is loosely bound. They leave out the layer's own vibrations and the entropy of its arrangements.", "°C": [200, 300, 400], "forward": {"rev-vdW-DF2_zero_point_change_to_the_top_eV": -0.11, "rev-vdW-DF2_prefactor_over_the_top_at_300_°C_per_s": "2.0e+12", "log10_rate_constant_per_s": {"rev-vdW-DF2": [1.0, 3.0, 4.4], "r²SCAN+rVV10": [-1.7, 0.8, 2.6], "optB88-vdW": [-1.1, 1.2, 2.9], "RPBE": [-10.1, -6.1, -3.4], "range": [11.1, 9.1, 7.8], "range_without_RPBE": [2.7, 2.2, 1.8]}}, "backward": {"rev-vdW-DF2_zero_point_change_to_the_top_eV": -0.09, "rev-vdW-DF2_prefactor_over_the_top_at_300_°C_per_s": "1.2e+13", "log10_rate_constant_per_s": {"rev-vdW-DF2": [3.7, 5.4, 6.6], "r²SCAN+rVV10": [1.2, 3.3, 4.9], "optB88-vdW": [2.8, 4.7, 6.0], "RPBE": [2.3, 4.2, 5.6], "range": [2.5, 2.1, 1.7], "range_without_RPBE": [2.5, 2.1, 1.7]}}, "from_the_gas": {"about": "Of an ideal gas that is trapped at every collision, and then either leaves or takes this step, on 15 sites a nm². It assumes a free way to where the path begins, which may be a ready hole in the layer, so the real chance may be orders of magnitude lower.", "collisions_per_site_and_s_at_10_Pa": [4800.0, 4400.0, 4000.0], "log10_chance_per_collision_if_the_way_in_is_free": {"rev-vdW-DF2": [-11.8, -10.4, -9.4], "r²SCAN+rVV10": [-14.1, -12.3, -11.0], "optB88-vdW": [-12.3, -10.9, -9.8], "RPBE": [-30.9, -26.1, -22.8], "range": [19.1, 15.7, 13.4], "range_without_RPBE": [2.3, 1.9, 1.6]}}}, "in_rev-vdW-DF2": {"apart": {"SiH2I2*": "it lies clear of the slab", "H*": "H to 1 Nb and 1 Si", "SiHI2*": "I to 1 Nb; Si to 1 Si"}, "along_the_path": {"top": {"eV_against_the_top_on_the_structures_mesh": 0.0, "parting_Si2–H3_Å": 1.62, "bonded": "Si to 2 Nb and 1 Si; H to 1 Nb (×2); I to 1 Si"}, "after": {"eV_against_the_top_on_the_structures_mesh": -0.36, "parting_Si2–H3_Å": 2.99, "bonded": "Si to 2 Nb and 1 Si; H to 1 Nb and 1 Si; H to 1 Nb; I to 1 Si"}}, "at_the_top": {"bonds_to_the_slab_Å": {"Si2–Nb(s)": [2.52, 2.82], "Si2–Si(s)": [2.53], "H3–Nb(s)": [1.97], "H4–Nb(s)": [1.82], "I5–Si(s)": [2.74]}, "own_bonds_Å": {"I1–Si2": 2.5, "Si2–H3": 1.62, "Si2–I5": 2.7}, "bader_charge_e": -0.52, "bader_charges_e": {"I1": -0.37, "Si2": 1.05, "H3": -0.59, "H4": -0.34, "I5": -0.28}, "work_function_eV": {"the_layer_alone": 4.99, "with_it": 5.12}, "wavenumbers_cm-1": "234i 37 50 61 73 90 106 191 258 369 411 488 1246 1465 1661", "to_the_nearest_spectators_Å": ["H4–Br(l) 2.55", "I5–Br(l) 3.64", "I1–Br(l) 3.69"], "structure_Å": "I1 0.00 0.00 2.79; Si2 -1.34 -0.51 0.75; H3 -0.80 -2.03 0.76; H4 -1.75 1.39 0.13; I5 -3.75 -0.52 1.97; Nb(s) -1.59 0.61 -1.50; Nb(s) -0.26 -2.33 -1.11; Si(s) 0.80 -0.02 -0.51; Si(s) -3.96 -0.42 -0.76; Br(l) -1.65 3.49 1.58; Br(l) -5.75 -3.43 1.11; Br(l) 1.61 2.77 0.96"}}, "notes": ["On the clean face's lowest proposed path DFT found no saddle, as it only falls towards the products, so there is no top to compare.", "SiH2I2* is bound differently on the clean face (I to 2 Nb and 1 Si; Si to 1 Si; I to 1 Nb), so the two faces' values are of unlike states.", "In RPBE the reactant lies above the free molecule at this structure, so barriers and rates from that state mean little there."], "doubts": ["Some of these results are doubtful; see the notes after them."], "notes_on_the_results": {"doubts": ["SiH2I2*, with the layer, moves an atom of the slab by about 1.22 Å, so it doesn't simply lie on the face as that was cut.", "In rev-vdW-DF2 3 of 5 starts of SiH2I2* on the clean face didn't stay as they were. The lowest of those became SiHI* + H* + I*, 0.62 eV below the given state, which may be short-lived.", "On PET-MAD 29 of 112 starts of SiH2I2* on the clean face broke up, so it may split as it lands. Its state is only the lowest that stayed whole.", "H*, with the layer, moves an atom of the slab by about 1.17 Å, so it doesn't simply lie on the face as that was cut.", "SiHI2*, with the layer, moves an atom of the slab by about 1.11 Å, so it doesn't simply lie on the face as that was cut.", "In rev-vdW-DF2 2 of 5 starts of SiHI2* on the clean face didn't stay as they were. The lowest of those became SiHI* + I*, 0.64 eV below the given state, which may be short-lived.", "The top, with the layer, moves an atom of the slab by about 1.54 Å, so it doesn't simply lie on the face as that was cut."]}, "run_times": ["a search for a fragment's layers with the learned potential PET-MAD (109 atoms): 3,248 s on 16 vCPUs (AMD EPYC).", "anneals by molecular dynamics, and relaxations with a learned potential, and not DFT (97 atoms): 101 s on one shared H100.", "relaxations with a learned potential, and not DFT (97 atoms): 2 s on one shared H100.", "rev-vdW-DF2 relaxation of a slab in our DFT code, 5 runs (97 atoms): 84 to 143 s each on 16 vCPUs (AMD EPYC).", "rev-vdW-DF2 single point on a slab in our DFT code, with a search for lower electronic states, 3 runs (97 to 102 atoms): 35 to 378 s each on 16 vCPUs (AMD EPYC).", "a search for a fragment's poses with the learned potential PET-MAD (92 atoms): 843 s on 16 vCPUs (AMD EPYC).", "a search for a step's saddles with the learned potential PET-MAD, 2 runs (92 to 102 atoms): 1,039 to 2,067 s each on 16 vCPUs (AMD EPYC).", "a search for a fragment's poses among spectators with the learned potential PET-MAD (102 atoms): 1,249 s on 16 vCPUs (AMD EPYC).", "rev-vdW-DF2 search for a saddle and its ends in our DFT code, with the learned potential PET-MAD choosing the steps (102 atoms): 2,047 s on 16 vCPUs (AMD EPYC).", "r²SCAN+rVV10 single point on a slab in our DFT code, with a search for lower electronic states, 2 runs (97 to 102 atoms): 182 to 233 s each on 16 vCPUs (AMD EPYC, Intel Xeon).", "optB88-vdW single point on a slab in our DFT code, with a search for lower electronic states, 2 runs (97 to 102 atoms): 50 to 82 s each on 16 vCPUs (AMD EPYC).", "RPBE single point on a slab in our DFT code, with a search for lower electronic states, 2 runs (97 to 102 atoms): 42 to 83 s each on 16 vCPUs (AMD EPYC, Intel Xeon).", "rev-vdW-DF2 force constants of an adsorbate by finite differences in our DFT code (102 atoms): 1,140 s on 16 vCPUs (Intel Xeon)."]}